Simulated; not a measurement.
{"formula": "Ca4In3Ga", "space_group": "P4/mmm", "property": "orbital make-up of the electronic states", "method": {"name": "r²SCAN, with Löwdin's projections of the states", "program": "our DFT code", "known_error": "In our tests on 61 crystals, our DFT code and VASP agreed within 0.05 eV on a centre and 1 point on a share nine times in ten, but another choice of orbitals often changes a share by 10 to 60% of itself, and typically moves a centre by 0.1 eV, or by 0.3 for an early metal's d and 0.7 for a metal's p."}, "notes": ["Our DFT code projects the states on free atoms' orbitals, made orthogonal by Löwdin's method, and our own script averages over energy, so counts and shares are approximate.", "A shell's centre is the mean energy of the middle 80% of its filled states, over all its element's atoms, and its marks are the means around their 10% and 90% points. Its count includes its share of the bonds, so a formally empty shell has one too.", "Energies are from the Fermi level, and states are counted down to −17 eV. A shell may have gaps between its marks, so its centre is a mean and needn't be a level. Weight in a distant band can pull a mark far out, and the centre too.", "Densities of states are of both spins, and are converged to about 5%, except beside narrow peaks and in dips. Those at the Fermi level are averaged over about 0.1 eV, so beside a steep edge they take in its tail.", "The rest of the states lies in shells that aren't named, such as most elements' outer s, or in no orbital, as between the atoms. Most metals' empty p shells aren't projected on, so their neighbours' counts and shares take in part of that weight.", "The empty d shell of Ca is projected on for the shares, and not for the counts.", "The d shell of Ca is wide enough to take in part of the neighbours' states, so its weight at the Fermi level can be too high.", "These states are calculated without spin–orbit coupling, which would split In 5p."], "values": {"filled_shells": {"In 5s": {"electrons_per_atom": 1.6, "centre_eV": -5.31, "lower_mark_eV": -6.7, "upper_mark_eV": -2.5}, "In 5p": {"electrons_per_atom": 2.7, "centre_eV": -1.59, "lower_mark_eV": -4.5, "upper_mark_eV": -0.4}, "Ga 4s": {"electrons_per_atom": 1.6, "centre_eV": -5.83, "lower_mark_eV": -7.0, "upper_mark_eV": -3.1}, "Ga 4p": {"electrons_per_atom": 2.7, "centre_eV": -1.45, "lower_mark_eV": -3.9, "upper_mark_eV": -0.4}}, "states_at_the_fermi_level_per_eV_per_atom": 0.41, "mean_states_per_eV_per_atom_in_ranges_from_the_fermi_level": {"−1.5 to 0 eV": 0.6, "−0.3 to 0 eV": 0.44, "0 to 0.3 eV": 0.41, "0 to 1.5 eV": 0.46}, "shares_at_the_fermi_level_percent": {"In 5p": 40, "Ca 3d": 36, "Ga 4p": 15, "In 5s": 4, "Ga 4s": 1, "the rest": 4}, "states_at_the_fermi_level_per_eV_per_atom_of_its_element": {"Ca 3d": 0.29, "In 5s": 0.043, "In 5p": 0.44, "Ga 4s": 0.041, "Ga 4p": 0.49}}, "structure": {"cell": {"a": 3.788, "c": 15.232}, "sites": [["Ca", "2g", 0, 0, 0.1273], ["Ca", "2g", 0, 0, 0.3849], ["In", "1c", 0.5, 0.5, 0], ["In", "2h", 0.5, 0.5, 0.2557], ["Ga", "1d", 0.5, 0.5, 0.5]], "relaxed_in": "r²SCAN", "starting_structure": "a calculated one from the Alexandria database"}, "ground_state": {"method": "r²SCAN", "program": "our DFT code", "energy_above_hull_meV_per_atom": 23, "magnetic_order": "none"}, "notes_on_the_results": {"notes": ["Within 1.5 eV of the Fermi level the density of states, per eV and atom and averaged over about 0.1 eV, is highest (0.99) at the lower end of that range. Within 1.5 eV of the Fermi level it is lowest (0.41) at +0.10 eV."]}, "run_times": {"this_property": ["Our DFT code, r²SCAN single point with density of states, 2 runs (8 atoms, 243 k-points, 1,445-point k-mesh for the density of states): 14 s each on 16 vCPUs (AMD EPYC).", "Of these, the runs added for the analysis of the shells (methods run: r²SCAN) used 3.7 vCPU-minutes.", "Of these, the runs added for the analysis of the Fermi level (methods run: r²SCAN) used 3.7 vCPU-minutes.", "A calculation may also rest on runs that weren't added for it."]}}